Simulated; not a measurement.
{"material": "amorphous SiO₂/largely crystalline HfO₂ with an oxide layer of 75% Dy and 25% Ce", "family": "dipole layers between amorphous silica and largely crystalline hafnia", "design": {"dopant": "Ce", "codopant": "Dy", "share": 75}, "added_cations_1e14_per_cm2": {"Ce": 1.81, "Dy": 5.44}, "method": "Learned potentials made this structure. NEP89 quenched the two films, and PET-MAD relaxed them, and then, with every mass set to 25 u, melted the middle of the stack at 5000 K, held it at 3200 K for 4.5 ps, cooled it to 1400 K in 9 ps and then to 100 K, and relaxed it. r²SCAN in our DFT code at 500 eV (PAW, Γ point, dipole correction) then relaxed it for up to 12 steps, towards 0.12 eV/Å. Atoms tagged 0 stayed where the potentials put them, and those tagged 2 moved as one body. The undoped stacks' and crystalline oxides' values were calculated beforehand in our DFT code, with the same PAW files. A threshold shift is the vacuum step of a blank, which is the same stack with a layer of HfO₂, less this stack's. The learned potential is poor for open 4f shells, so it melted Y in place of Dy, and only the DFT relaxation tells the two apart. There Dy is trivalent, with its 4f electrons held in the core, so their levels are left out of the gap.", "check_against_measurements": "This method missed its check: for six elements, differences between mean shifts were 0.32 V off, where 0.25 was allowed and predicting no change gives 0.44. That supports a large change's direction, and not its size. The other quantities are unchecked. No measured shift was compared for Ce. Measured with Dy alone, in other stacks: about −0.25 V from a 1 nm cap, of which an unknown share reached the interface (Van Elshocht et al., Journal of Vacuum Science and Technology B 27, 209, 2009).", "limits": "There is no silicon channel, gate metal or fixed charge, and the layer was put at the interface by hand. The potentials have no explicit long-range electrostatics. PET-MAD's energies favour large dipoles more than r²SCAN's do, so it probably exaggerates differences between layers. The slab's free faces can set its gap. The melt's height is fixed by an assumed volume for each oxide, which the added thickness mostly repeats.", "note": "This is one small glass. Its step scatters from glass to glass by 0.6 to 1.2 V, depending on the layer, so only the mean of many is a prediction. A state's shares are as our DFT code divides it among the atoms, and another division would give other shares.", "caution": "Some of these results are doubtful; see the notes after them.", "zero_of_the_shifts": "The blank only adds HfO₂ to HfO₂, which should shift nothing, yet its vacuum step lies 0.26 ± 0.05 V from that of the stack with no layer, for an unknown cause. So the zero of these shifts is unsure by about that much, and those from the blank were mostly more negative than the measured ones.", "threshold_shift_of_all_cells_V": {"mean": -0.515, "standard_error": 0.065, "cells": 123, "mean_from_the_stack_with_no_layer": -0.246}, "r2SCAN": {"vacuum_step_hafnia_less_silica_eV": -0.996, "slab_gap_eV": 0.989, "highest_filled_state_shares": {"O": 0.95, "Si": 0.0, "Hf": 0.04, "Dy": 0.01, "Ce": 0.0}, "lowest_empty_state_shares": {"O": 0.04, "Si": 0.0, "Hf": 0.0, "Dy": 0.0, "Ce": 0.96}, "threshold_shift_V": -0.664, "largest_force_left_eV_per_angstrom": 0.117, "dopants": {"Ce": {"effective_coordination_number": 3.8, "oxygen_bond_angstrom": 2.193, "share_of_its_oxygens_on_Si": 0.62, "share_of_its_oxygens_on_Hf": 0.5}, "Dy": {"effective_coordination_number": 5.47, "oxygen_bond_angstrom": 2.286, "share_of_its_oxygens_on_Si": 0.5, "share_of_its_oxygens_on_Hf": 0.73}}, "Si_O_Si_bridges": 39, "oxygens_on_one_Si": 18, "O_O_bonds": 0}, "structure_from_the_learned_potentials": {"cell_angstrom": [10.5, 10.5, 29.0], "elements": "O O O O O O Si O O O O Si O Si O O O O O O Si Si O O O Si O O Si Si O O Si O O O Si Si O O O Si O Si O Si O O O O O Si Si Si O O Si Si O Si O Si O Si O O O Si O O O Si O Hf Hf O O Hf O Hf Hf O O Hf O O Hf O O O O O Hf Hf Hf O O O O O O Hf O Hf O O O Hf O Hf O Hf Hf Hf O O Hf O O O O O O Hf O O O O O O O O Hf O O O Hf Hf O O Hf Hf O O O O Dy O O Ce Dy O O O Dy Dy O Dy Dy O Ce O O O O", "tags": "011100101001001010101011100101000010110010110100011001110010010011011101122211221122222221111111222122221222111221111121211112221121122121222111111111111111111111111", "positions_angstrom": [[5.513, 0.102, 5.452], [9.462, 1.036, 9.852], [8.289, 6.944, 12.05], [6.497, 6.892, 10.061], [1.048, 9.253, 6.215], [4.401, 6.578, 8.34], [4.342, 3.572, 9.587], [0.268, 1.223, 5.41], [4.424, 7.228, 15.81], [9.171, 1.807, 7.397], [7.974, 6.078, 5.282], [3.152, 1.507, 16.566], [6.774, 4.021, 6.261], [9.333, 6.546, 8.024], [6.908, 1.77, 11.845], [2.059, 8.61, 8.529], [7.183, 8.182, 16.013], [5.366, 3.629, 8.342], [9.16, 6.606, 9.62], [2.837, 3.448, 8.902], [5.244, 7.598, 9.286], [8.251, 4.642, 6.061], [4.538, 4.666, 10.798], [5.02, 9.281, 14.377], [9.901, 5.5, 15.794], [6.03, 10.327, 8.466], [4.247, 4.987, 6.298], [6.192, 0.124, 10.034], [10.263, 1.562, 8.549], [2.454, 8.439, 10.106], [8.074, 7.434, 7.469], [4.642, 2.486, 6.043], [9.298, 1.867, 5.776], [9.106, 3.44, 5.339], [1.037, 0.414, 13.198], [2.879, 0.58, 5.95], [5.581, 1.19, 11.117], [7.917, 6.233, 10.638], [4.71, 0.629, 7.925], [7.489, 8.835, 5.355], [3.14, 0.953, 15.041], [4.408, 0.924, 6.335], [1.57, 7.213, 10.633], [1.441, 5.969, 11.644], [7.22, 0.104, 7.412], [4.318, 5.104, 12.395], [5.75, 8.758, 8.228], [9.016, 5.047, 7.45], [2.831, 7.26, 6.394], [1.846, 2.428, 11.228], [1.963, 9.625, 11.133], [1.318, 0.357, 6.331], [1.547, 7.996, 7.121], [1.58, 3.386, 9.981], [0.387, 6.096, 12.832], [1.075, 4.782, 10.617], [7.268, 7.373, 6.036], [4.265, 6.544, 6.718], [9.268, 1.825, 13.062], [5.257, 3.793, 6.73], [1.049, 0.831, 7.868], [8.848, 8.173, 12.955], [5.643, 7.14, 6.076], [7.098, 10.354, 5.8], [4.144, 3.831, 13.439], [4.078, 8.234, 10.256], [0.276, 7.023, 7.404], [1.081, 9.408, 12.51], [5.309, 6.193, 13.061], [0.259, 3.014, 9.109], [8.124, 0.929, 5.138], [10.394, 1.277, 14.096], [3.494, 1.86, 19.292], [0.496, 1.836, 23.431], [0.496, 7.091, 23.429], [5.749, 2.989, 23.853], [6.979, 3.839, 17.863], [3.793, 6.372, 19.759], [9.25, 8.24, 23.854], [9.247, 9.676, 22.325], [8.015, 5.028, 16.481], [9.108, 1.753, 19.196], [2.241, 8.238, 23.855], [7.496, 7.092, 23.434], [7.496, 0.587, 21.845], [3.995, 0.586, 21.842], [2.246, 4.425, 22.332], [5.747, 8.24, 23.862], [9.247, 5.798, 23.803], [1.66, 2.031, 17.041], [5.712, 4.199, 20.234], [7.964, 10.354, 17.736], [0.715, 6.721, 14.744], [0.509, 8.73, 19.595], [7.304, 5.347, 19.685], [6.236, 1.6, 18.729], [7.5, 3.313, 22.038], [3.996, 5.838, 21.847], [0.499, 5.829, 21.85], [4.136, 2.832, 16.726], [0.498, 3.304, 22.04], [3.996, 7.089, 23.434], [5.743, 0.549, 23.799], [2.245, 9.674, 22.324], [2.384, 4.725, 20.209], [0.496, 8.553, 22.031], [2.249, 5.796, 23.804], [5.748, 4.429, 22.328], [4.072, 8.312, 18.724], [4.877, 3.154, 18.698], [1.08, 8.155, 16.1], [5.746, 9.677, 22.33], [9.25, 4.427, 22.331], [3.986, 10.305, 19.381], [1.932, 7.189, 19.847], [9.214, 4.787, 20.226], [6.043, 7.594, 14.439], [5.842, 9.878, 20.164], [2.244, 2.986, 23.86], [1.8, 8.432, 13.596], [3.997, 3.312, 22.043], [7.761, 6.3, 17.976], [4.304, 5.256, 18.069], [0.574, 3.763, 16.224], [0.806, 2.565, 14.525], [9.245, 0.546, 23.798], [3.997, 8.56, 22.045], [0.496, 0.58, 21.846], [5.887, 6.776, 19.774], [9.444, 7.778, 14.422], [7.495, 5.839, 21.85], [6.431, 5.522, 15.468], [7.677, 1.864, 17.165], [9.247, 2.988, 23.857], [5.744, 5.798, 23.802], [9.208, 9.56, 20.253], [7.497, 1.843, 23.427], [0.555, 5.539, 19.625], [7.495, 8.56, 22.043], [2.245, 0.544, 23.796], [3.995, 1.839, 23.428], [7.644, 0.274, 19.687], [2.184, 9.915, 20.187], [9.054, 3.166, 16.373], [2.854, 5.791, 12.392], [1.956, 5.128, 15.504], [6.456, 0.384, 13.837], [0.554, 4.067, 18.23], [7.942, 4.617, 10.831], [8.848, 2.655, 11.172], [5.841, 7.52, 17.634], [9.718, 0.351, 15.227], [7.454, 8.957, 13.308], [4.618, 2.182, 10.338], [4.203, 4.949, 15.692], [9.429, 9.076, 16.432], [0.369, 10.14, 18.197], [2.906, 1.957, 13.033], [3.077, 9.111, 15.471], [10.023, 9.018, 12.202], [0.694, 1.629, 19.149], [4.709, 0.7, 12.393], [6.68, 1.551, 15.584], [10.172, 7.169, 18.765], [3.596, 0.105, 17.333]]}, "structure_after_r2SCAN": {"cell_angstrom": [10.5, 10.5, 29.0], "elements": "O O O O O O Si O O O O Si O Si O O O O O O Si Si O O O Si O O Si Si O O Si O O O Si Si O O O Si O Si O Si O O O O O Si Si Si O O Si Si O Si O Si O Si O O O Si O O O Si O Hf Hf O O Hf O Hf Hf O O Hf O O Hf O O O O O Hf Hf Hf O O O O O O Hf O Hf O O O Hf O Hf O Hf Hf Hf O O Hf O O O O O O Hf O O O O O O O O Hf O O O Hf Hf O O Hf Hf O O O O Dy O O Ce Dy O O O Dy Dy O Dy Dy O Ce O O O O", "tags": "011100101001001010101011100101000010110010110100011001110010010011011101122211221122222221111111222122221222111221111121211112221121122121222111111111111111111111111", "positions_angstrom": [[5.513, 0.102, 5.452], [9.488, 1.054, 9.873], [8.28, 6.891, 12.07], [6.528, 6.874, 10.041], [1.048, 9.253, 6.215], [4.401, 6.578, 8.34], [4.328, 3.576, 9.557], [0.268, 1.223, 5.41], [4.747, 7.134, 15.565], [9.171, 1.807, 7.397], [7.974, 6.078, 5.282], [3.474, 1.386, 16.258], [6.774, 4.021, 6.261], [9.333, 6.546, 8.024], [6.982, 1.885, 11.74], [2.059, 8.61, 8.529], [7.478, 8.046, 15.718], [5.366, 3.629, 8.342], [9.178, 6.61, 9.623], [2.837, 3.448, 8.902], [5.278, 7.583, 9.272], [8.251, 4.642, 6.061], [4.534, 4.726, 10.68], [5.27, 9.181, 14.129], [10.226, 5.441, 15.559], [6.03, 10.327, 8.466], [4.247, 4.987, 6.298], [6.262, 0.186, 9.999], [10.263, 1.562, 8.549], [2.545, 8.485, 10.068], [8.074, 7.434, 7.469], [4.642, 2.486, 6.043], [9.298, 1.867, 5.776], [9.106, 3.44, 5.339], [1.084, 0.305, 13.124], [2.879, 0.58, 5.95], [5.653, 1.252, 11.063], [7.936, 6.216, 10.623], [4.71, 0.629, 7.925], [7.489, 8.835, 5.355], [3.375, 0.806, 14.752], [4.408, 0.924, 6.335], [1.669, 7.293, 10.662], [1.47, 5.965, 11.531], [7.22, 0.104, 7.412], [4.322, 5.045, 12.282], [5.75, 8.758, 8.228], [9.016, 5.047, 7.45], [2.831, 7.26, 6.394], [1.663, 2.49, 11.193], [2.102, 9.729, 11.036], [1.318, 0.357, 6.331], [1.547, 7.996, 7.121], [1.544, 3.424, 9.907], [0.364, 6.026, 12.666], [1.122, 4.893, 10.387], [7.268, 7.373, 6.036], [4.265, 6.544, 6.718], [9.334, 1.752, 13.036], [5.257, 3.793, 6.73], [1.049, 0.831, 7.868], [9.057, 8.137, 12.819], [5.643, 7.14, 6.076], [7.098, 10.354, 5.8], [4.229, 3.717, 13.242], [4.152, 8.252, 10.25], [0.276, 7.023, 7.404], [1.217, 9.348, 12.372], [5.332, 6.105, 12.932], [0.226, 3.044, 9.039], [8.124, 0.929, 5.138], [10.53, 1.235, 14.017], [3.894, 1.706, 18.941], [0.889, 1.614, 23.057], [0.889, 6.868, 23.055], [6.142, 2.767, 23.478], [7.377, 3.691, 17.526], [4.166, 6.184, 19.429], [9.643, 8.018, 23.48], [9.64, 9.453, 21.951], [8.324, 4.916, 16.138], [9.518, 1.58, 18.794], [2.634, 8.016, 23.481], [7.889, 6.87, 23.06], [7.888, 0.364, 21.47], [4.388, 0.364, 21.468], [2.639, 4.202, 21.958], [6.14, 8.018, 23.487], [9.64, 5.576, 23.428], [1.988, 1.902, 16.756], [6.093, 4.004, 19.868], [8.27, 10.155, 17.417], [1.035, 6.644, 14.527], [0.902, 8.559, 19.241], [7.681, 5.166, 19.324], [6.662, 1.457, 18.401], [7.892, 3.09, 21.663], [4.389, 5.615, 21.473], [0.892, 5.607, 21.475], [4.452, 2.706, 16.383], [0.891, 3.081, 21.666], [4.388, 6.866, 23.059], [6.136, 0.326, 23.425], [2.638, 9.451, 21.95], [2.772, 4.537, 19.832], [0.889, 8.331, 21.657], [2.642, 5.574, 23.429], [6.141, 4.207, 21.954], [4.412, 8.174, 18.388], [5.286, 2.98, 18.321], [1.396, 8.038, 15.899], [6.139, 9.455, 21.956], [9.643, 4.205, 21.957], [4.375, 10.139, 19.058], [2.313, 7.019, 19.524], [9.593, 4.6, 19.859], [6.308, 7.511, 14.167], [6.237, 9.674, 19.793], [2.637, 2.763, 23.486], [2.001, 8.352, 13.383], [4.39, 3.089, 21.669], [8.119, 6.17, 17.643], [4.712, 5.118, 17.711], [0.9, 3.716, 15.964], [1.044, 2.492, 14.287], [9.638, 0.324, 23.424], [4.39, 8.338, 21.67], [0.888, 0.357, 21.472], [6.24, 6.581, 19.46], [9.748, 7.79, 14.249], [7.888, 5.616, 21.476], [6.747, 5.421, 15.13], [8.14, 1.698, 16.812], [9.64, 2.766, 23.483], [6.137, 5.576, 23.428], [9.592, 9.378, 19.879], [7.89, 1.62, 23.053], [0.927, 5.388, 19.304], [7.888, 8.338, 21.669], [2.638, 0.321, 23.422], [4.388, 1.616, 23.054], [8.004, 0.108, 19.344], [2.566, 9.751, 19.822], [9.411, 3.097, 16.013], [2.831, 5.684, 12.357], [2.271, 5.07, 15.261], [6.616, 0.339, 13.662], [0.915, 3.878, 17.955], [7.952, 4.6, 10.792], [8.972, 2.699, 11.183], [6.18, 7.366, 17.347], [9.876, 0.414, 15.249], [7.738, 9.027, 13.154], [4.57, 2.211, 10.38], [4.529, 4.864, 15.404], [9.697, 8.92, 16.222], [0.749, 10.019, 17.872], [2.981, 1.873, 12.831], [3.384, 8.982, 15.289], [10.2, 8.899, 11.955], [1.102, 1.459, 18.813], [4.833, 0.661, 12.308], [6.946, 1.508, 15.368], [10.55, 7.006, 18.423], [3.942, -0.014, 17.017]]}, "notes_on_the_results": {"known_limit": "Where our DFT code holds a lanthanide's 4f shell in the core, it uses pslibrary's PAW files with an added f projector. That projector was set by agreement with VASP, so a repeat in VASP isn't wholly independent. "}, "run_times": ["melt and quench of 2 cells with the learned potential PET-MAD, 64 runs (165 atoms): 2,135 to 6,013 s each on 4 vCPUs (AMD EPYC, Intel Xeon).", "r²SCAN relaxation in our DFT code, 128 runs (165 atoms): 300 to 4,334 s each on 16 vCPUs (AMD EPYC, Intel Xeon).", "HSE06 single point in our DFT code, 4 runs (165 atoms): 596 to 1,143 s each on 16 vCPUs (AMD EPYC, Intel Xeon)."]}